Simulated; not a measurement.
{"formula": "K2TiTeS2", "space_group": "Cmcm", "property": "band gap", "method": {"name": "HSE06, without phonons or spin–orbit coupling, but for the values that name the coupling", "program": "dft", "known_error": "In our tests on 150 semiconductors to which it gave 1 to 4 eV, HSE06 missed the measured gap by 0.3 eV on average, and was up to about 1 eV too narrow in ionic ones."}, "notes": ["The change that spin–orbit coupling makes to the gap is from HSE06 made self-consistent with it.", "Coordinates of k are in the reciprocal axes of the conventional cell."], "values": {"band_gap_eV": 1.41, "gap_type": "direct", "valence_top_at": "zone-boundary point k = (1, 0, 0)", "conduction_bottom_at": "zone-boundary point k = (1, 0, 0)", "least_direct_gap_eV": 1.41, "band_gap_with_spin_orbit_eV": 1.38, "least_direct_gap_with_spin_orbit_eV": 1.38}, "structure": {"cell": {"a": 11.417, "b": 9.131, "c": 6.497}, "sites": [["K", "8g", 0.1687, 0.1876, 0.25], ["Ti", "4c", 0, 0.5703, 0.25], ["Te", "4c", 0, 0.8532, 0.25], ["S", "8e", 0.3577, 0, 0]], "relaxed_in": "r²SCAN+rVV10", "starting_structure": "a calculated one, made by putting other elements into a structure from the Materials Project or the Crystallography Open Database and relaxing it with the learned potential PET-OMat"}, "ground_state": {"method": "r²SCAN+rVV10", "program": "dft", "energy_above_hull_meV_per_atom": 0, "band_gap_eV": 0.88, "band_gap_with_spin_orbit_eV": 0.85, "magnetic_order": "none"}, "run_times": {"this_property": ["HSE06 single point with band energies (12 atoms, 54 k-points, bands at 4 k-points): 23 s on 16 vCPUs (AMD EPYC).", "HSE06 single point with band energies (12 atoms, 3×3×3 k-mesh, bands at 1 k-point): 10 s on 16 vCPUs (AMD EPYC).", "HSE06+SOC single point with band energies (12 atoms, 3×3×3 k-mesh, bands at 1 k-point): 35 s on 32 vCPUs (AMD EPYC).", "Together these used 27 vCPU-minutes."]}}